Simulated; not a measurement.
{"step": "CH3NC* → CH2NC* + H*", "face": "Ru(0001)", "about": "Part of a network of reactions for the thermal atomic layer deposition of Ru on itself. The slab was cut from the crystal at rev-vdW-DF2's lattice (a = 2.711, c = 4.276 Å), and is 6.4 Å thick, with its lowest 50% of atoms held. In rev-vdW-DF2's tests of this slab with Cl, CO and an adatom, a finer k-mesh than the energies' moved an energy of adsorption by up to 0.01 eV (0.5%), a wider cell (where the site was the same) by 0.01 eV (0.6%), and more held layers by 0.07 eV (3.3%), where the percentages are of those energies' mean size.", "method": "Plane-wave PAW DFT in our DFT code. rev-vdW-DF2 made the structures and vibrations, from starts that learned potentials proposed, and r²SCAN+rVV10, optB88-vdW and RPBE are single points on those structures. optB88-vdW is close kin to rev-vdW-DF2, so their agreement shows little, and RPBE has no dispersion, so it binds large fragments too weakly. A star marks what is adsorbed. Each fragment is alone in its cell on a clean face, where a film that grows is crowded and rough. Energies are electronic, with no zero-point energy unless they say so. The slab is Ru64, with its lowest 32 atoms held, in a cell of 1.02 nm² by 22.5 Å, with a dipole correction. Its k-mesh is 2×2 shifted for structures and 3×3 shifted for energies, which are extrapolated from a Gaussian smearing of 0.2 eV. Each energy had a search for lower electronic states. rev-vdW-DF2's also tested for a magnet, and the other methods have spin only where it found one. Wavenumbers are with the slab held still, so by the reduced mass the stretch of a bond to one of its atoms is too low, by up to about half where that atom is much the lighter. Reactants and products are each at their lowest found, and apart, from runs that aren't among those timed here. Atoms count as bonded within 1.22 times the sum of their covalent radii plus 0.1 Å, and hollows of different stacking aren't told apart.", "search": "The learned potential PET-MAD began 18 scans and 40 guesses with the bonds half made, and refined the lowest, which it also tried at 24 other places. Another learned potential climbed from 32 copies of the lowest tops. DFT tried 2 of the lowest paths, and a lower one may exist. Moves between sites and conformers are taken to be faster than the step. One calculator jumped between all these structures, which is the likely cause of any warning on its trajectory's energy.", "known_errors": ["Against 15 barriers of small molecules on Ru, Rh, Ir and NiAl, derived from measurements (three are those of functionals that match molecular beams, one of them RPBE), the mean absolute error was 0.41 eV (46% of the mean size) in rev-vdW-DF2, 0.50 (55%) in r²SCAN+rVV10, 0.35 (39%) in optB88-vdW and 0.16 (18%) in RPBE. On average rev-vdW-DF2 put the 7 from the gas 0.56 eV (77%) too low, the 5 splittings on the surface 0.29 eV (31%) too low and the 3 recombinations 0.28 eV (22%) too high. In rev-vdW-DF2, 29 differences between them of over 0.2 eV (0.87 on average) were 58% off, and 86% had the right sign. So rev-vdW-DF2 missed our pass mark (0.2 eV and 25%, with differences under 50% off and 85% right in sign). RPBE met it. Trends between faces are barely tested. No measured case had a halogen, a precursor or a large ligand, or was on Mo or a silicide.", "A random 162 steps were searched again on PET-MAD alone, about three times as hard and from another seed. In rev-vdW-DF2 its top was over 0.1 eV lower (about 14% of a typical barrier) in 24, and that much higher in 11. Only 10 of the lower ones were converged saddles that lead to the products, and those were at most 0.5 eV lower.", "As a test of the program alone, VASP made r²SCAN+rVV10 single points on the same structures for 1099 steps of smaller fragments without spin. Its barriers differed from our DFT code's by a mean 0.004 eV (0.6% of their mean size), and by at most 0.03."], "outcome": "The top is a saddle that was converged on DFT's forces, with a negative curvature along its mode. DFT relaxations from its two sides gave the structures before and after it. Those could stop at 0.05 eV/Å, so either may be a shelf and no true minimum.", "top_above_the_reactants_eV": {"rev-vdW-DF2": 0.73, "r²SCAN+rVV10": 0.73, "optB88-vdW": 0.83, "RPBE": 0.96, "range": "0.23 eV, 28% of their mean size (0.10 eV without RPBE)"}, "reaction_energy_eV": {"rev-vdW-DF2": -0.01, "r²SCAN+rVV10": -0.03, "optB88-vdW": 0.06, "RPBE": 0.08, "range": "0.11 eV, of values near zero (0.09 eV without RPBE)", "signs": "too near zero to tell"}, "rates": {"about": "By transition-state theory, at kT/h over the highest in free energy of the top and the two sides, with no tunnelling, diffusion or count of equivalent paths. Where two fragments meet, a constant is per site, and is to be multiplied by both coverages. The adsorbate's atoms vibrate harmonically on a rigid slab, with imaginary modes and those under 50 cm⁻¹ raised to that, which understates the entropy of what is loosely bound.", "°C": [200, 300, 400], "forward": {"rev-vdW-DF2_zero_point_change_to_the_top_eV": -0.17, "rev-vdW-DF2_prefactor_over_the_top_at_300_°C_per_s": "1.5e+12", "log10_rate_constant_per_s": {"rev-vdW-DF2": [6.1, 7.2, 8.0], "r²SCAN+rVV10": [6.1, 7.2, 8.0], "optB88-vdW": [5.1, 6.4, 7.3], "RPBE": [3.7, 5.2, 6.3], "range": [2.4, 2.0, 1.7], "range_without_RPBE": [1.0, 0.8, 0.7]}}, "backward": {"rev-vdW-DF2_zero_point_change_to_the_top_eV": -0.05, "rev-vdW-DF2_prefactor_over_the_top_at_300_°C_per_s": "5.3e+12", "log10_rate_constant_per_s": {"rev-vdW-DF2": [5.2, 6.6, 7.5], "r²SCAN+rVV10": [5.1, 6.5, 7.5], "optB88-vdW": [5.0, 6.4, 7.3], "RPBE": [3.8, 5.4, 6.6], "range": [1.4, 1.2, 0.9], "range_without_RPBE": [0.2, 0.2, 0.2]}}}, "in_rev-vdW-DF2": {"apart": {"CH3NC*": "C to 3 Ru; N to 1 Ru", "CH2NC*": "C to 3 Ru; N to 1 Ru", "H*": "H to 3 Ru"}, "along_the_path": {"before": {"eV_against_the_top_on_the_structures_mesh": -0.74, "parting_C3–H4_Å": 1.11, "bonded": "C to 3 Ru; N to 1 Ru"}, "top": {"eV_against_the_top_on_the_structures_mesh": 0.0, "parting_C3–H4_Å": 1.62, "bonded": "C to 3 Ru; N to 1 Ru; C to 1 Ru; H to 1 Ru"}, "after": {"eV_against_the_top_on_the_structures_mesh": -0.6, "parting_C3–H4_Å": 2.62, "bonded": "C to 3 Ru; N to 1 Ru; C to 1 Ru; H to 3 Ru"}}, "at_the_top": {"bonds_to_the_slab_Å": {"C1–Ru(s)": [2.02, 2.03, 2.12], "N2–Ru(s)": [2.13], "C3–Ru(s)": [2.44], "H4–Ru(s)": [1.7]}, "own_bonds_Å": {"C1–N2": 1.34, "N2–C3": 1.42, "C3–H5": 1.09, "C3–H6": 1.1}, "bader_charge_e": -0.71, "bader_charges_e": {"C1": 0.05, "N2": -1.06, "C3": 0.25, "H4": -0.08, "H5": 0.06, "H6": 0.06}, "work_function_eV": {"clean": 5.3, "with_it": 4.99}, "d_band_centre_of_the_bonded_atoms_when_clean_eV": -1.46, "largest_move_of_a_slab_atom_Å": 0.13, "wavenumbers_cm-1": "907i 163 189 265 323 335 416 482 533 749 946 1042 1129 1273 1404 1717 2954 3059", "structure_Å": "C1 0.00 0.00 1.29; N2 -0.36 1.07 1.99; C3 -1.71 1.32 2.35; H4 -2.88 0.64 1.45; H5 -1.88 2.34 2.71; H6 -2.11 0.58 3.06; Ru(s) -1.33 -0.82 0.02; Ru(s) 1.49 -0.73 0.11; Ru(s) 0.09 1.69 0.00; Ru(s) -2.61 1.64 0.10"}}, "run_times": ["a search for a fragment's poses with the learned potential PET-MAD (70 atoms): 401 s on 16 vCPUs (AMD EPYC).", "a search for a step's saddles with the learned potential PET-MAD (70 atoms): 968 s on 16 vCPUs (AMD EPYC).", "rev-vdW-DF2 search for a saddle and its ends in our DFT code, with the learned potential PET-MAD choosing the steps (70 atoms): 794 s on 16 vCPUs (AMD EPYC).", "rev-vdW-DF2 relaxation of a slab in our DFT code (64 atoms): 29 s on 16 vCPUs (AMD EPYC).", "rev-vdW-DF2 single point on a slab in our DFT code, with a search for lower electronic states, 3 runs (64 to 70 atoms): 16 to 310 s each on 16 vCPUs (AMD EPYC).", "r²SCAN+rVV10 single point on a slab in our DFT code, with a search for lower electronic states, 2 runs (64 to 70 atoms): 130 to 221 s each on 16 vCPUs (AMD EPYC).", "optB88-vdW single point on a slab in our DFT code, with a search for lower electronic states, 2 runs (64 to 70 atoms): 32 to 49 s each on 16 vCPUs (AMD EPYC).", "RPBE single point on a slab in our DFT code, with a search for lower electronic states, 2 runs (64 to 70 atoms): 24 to 42 s each on 16 vCPUs (AMD EPYC).", "searches for saddles and their ends with a learned potential, and not DFT (70 atoms): 28 s on one shared H100.", "rev-vdW-DF2 force constants of an adsorbate by finite differences in our DFT code (70 atoms): 734 s on 16 vCPUs (AMD EPYC)."]}